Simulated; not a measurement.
{"formula": "FeInF5", "space_group": "Immm", "property": "electric field gradients and quadrupole couplings", "method": {"name": "r²SCAN+U (U = 2.5 eV on Fe)", "program": "dft", "known_error": "In our tests on 74 crystals, none a known magnet or with a U, 83 quadrupole couplings lay typically 10% from the measured ones, but small ones can be far off, and in four salts with nearly degenerate d orbitals Fe's Mössbauer splittings were mostly 1.6 to 3 times too large."}, "notes": ["The gradients are for atoms at rest. Vzz is the tensor's principal value of largest size. A coupling is the size of eQVzz/h, for the isotope's tabulated quadrupole moment Q (Stone, IAEA, INDC(NDS)-0833, 2021). A site's number counts its element's sites in the structure's order.", "Spin–orbit coupling is left out, which can move the gradients at and beside In. In our tests it moved some heavy elements' by next to nothing, and Bi's in Bi₂Se₃ by over half.", "The gradients are those of the magnetic state, whose order, uneven filling of the orbitals or slight distortion can give a site a gradient or an asymmetry that the structure's symmetry forbids. Where it makes a site's atoms differ, the largest is given. An NQR line leaves out the hyperfine field of that order, which would split it.", "The remaining notes are on the crystal's structure and ground state.", "In our tests on five chlorides and bromides, the gap in r²SCAN with a U was up to 1.5 eV too narrow. We have tested no fluoride, whose gap may be several eV too narrow.", "r²SCAN+U can choose the wrong magnetic order, or give one to a crystal that really has none."], "caution": "Some of these results are doubtful; see the notes after them.", "values": {"sites": {"Fe": {"Vzz_1e21_V_per_m2": -8.09, "asymmetry": 0.9}, "In": {"Vzz_1e21_V_per_m2": 5.09, "asymmetry": 0.3, "Vzz_axis": "along c (towards a neighbouring F)", "isotope": "115In", "quadrupole_coupling_size_MHz": 95.0, "highest_NQR_line_MHz": 15.7}, "F1": {"Vzz_1e21_V_per_m2": 12.6, "asymmetry": 0.11}, "F2": {"Vzz_1e21_V_per_m2": -7.61, "asymmetry": 0.56}, "F3": {"Vzz_1e21_V_per_m2": 11.9, "asymmetry": 0.07}}}, "structure": {"cell": {"a": 4.01, "b": 6.6, "c": 7.988}, "sites": [["Fe", "2a", 0, 0, 0], ["In", "2c", 0.5, 0.5, 0], ["F", "2d", 0.5, 0, 0.5], ["F", "4h", 0, 0.3127, 0.5], ["F", "4i", 0, 0, 0.2383]], "relaxed_in": "r²SCAN+U (U = 2.5 eV on Fe)", "starting_structure": "a calculated one from the Alexandria database"}, "ground_state": {"method": "r²SCAN+U", "program": "dft", "energy_above_hull_meV_per_atom": 88, "magnetic_order": "antiferromagnetic"}, "notes_on_the_results": {"notes": ["By Löwdin's projections, In's p orbital along the axis of Vzz holds 0.31 electrons, and the two across it 0.32 each on average. These counts move charge from anions to cations, so they compare only between sites with like neighbours, and to about 0.03 electron. In our tests an imbalance of under 0.2 electron followed the gradient poorly.", "Where the asymmetry is near 1, Vzz's sign and axis say little.", "The remaining notes are on the crystal's structure and ground state.", "The electrons with a U may settle in several states, and this is the lowest that a search found in this cell."]}, "run_times": {"this_property": ["r²SCAN+U single point with electric field gradients (14 atoms, 180 k-points, spin-polarised): 23 s on 16 vCPUs (AMD EPYC).", "r²SCAN+U single point (14 atoms, 180 k-points, spin-polarised): 24 s on 16 vCPUs (Intel Xeon).", "Together these used 13 vCPU-minutes."]}}